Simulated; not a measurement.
{"material": "amorphous Ti₀.₇Ta₀.₃O₁.₅₆N₀.₃₉ on 4H-SiC", "family": "amorphous insulators on GaN and silicon carbide", "design": {"channel": "4H-SiC", "host": "Ti", "guest": "Ta", "share": 0.3, "nitrogen": 0.2}, "what": "band alignment of amorphous Ti₀.₇Ta₀.₃O₁.₅₆N₀.₃₉ on 4H-SiC(0001)", "method": "The line-up is the mean of 10 stacks in r²SCAN, and the insulator's edges are the median of 6 vibrating cells in dielectric-dependent PBE0. All were quenched with the learned potential PET-MAD. The channel's edges are HSE06's, with spin–orbit coupling. The code is our DFT code, but for the channel's lattice and spin–orbit shift and the permittivity, which are VASP's. The interfaces are abrupt, with no interlayer. A stack has a gap if r²SCAN gives it over 0.3 eV at its one k-point. The others are averaged in, and the barriers are unsound if they are the majority. VASP is version 6.6.1, in our patched build r9 for the channel, and our patched build r10 for the permittivity. Stacks and cells of the glass are tested by their structures, with limits of our own, and those that fail are left out of the means. A stack fails if no chain of bonds leads through its insulator, if it holds a molecule of N₂, or if it partly crystallised. A cell of the glass fails for either of the last two reasons, and also counts as partly crystallised if neighbouring cations' bond-order vectors q₆ overlap by over 0.5 on average. One with a bond between two anions is also run in r²SCAN on 2×2×2 k-points, and fails unless it has a gap of at least 0.5 eV there. Any that fail several tests are counted under only one. The method's own check against measurements was made without these tests. In 3 of the 6 cells of the glass that count, the conduction edge passes over a different number of empty levels in the snapshot than at rest, so its shift with the vibrations is partly a change of level. PET-MAD gives forces in two ways, as the gradient of its energy and by a quicker direct prediction, which needn't agree with it. The glass alone was quenched with the gradient. The stacks, and the glasses in the method's own check against measurements, were quenched with the direct forces. On average, the middles of the stacks' films are 96% as dense as the glass. The optical permittivity is from r²SCAN in VASP.", "check_against_measurements": {"summary": "Barriers for holes were compared with 18 photoemission values from three groups, mostly of simple oxides on GaN. A change of insulator within one group's values was 0.63 eV off, against 1.03 eV for predicting no change, but among the metal oxides alone it was hardly better than predicting no change. Barriers for electrons failed the same check (1.6 eV off, no better than no change), and oxynitrides, the interface's own dipole and the other properties are unchecked.", "properties": {"barrier for holes": {"bar": "missed, with an error in a change of 0.63 eV, where 0.5 was allowed and predicting no change gives 1.03", "least_change_taken_as_resolved": "0.65 eV"}}, "failed": {"barrier for electrons": "an error in a change of 1.63 eV, against a bar of 0.50 and 1.60 for predicting no change"}}, "known_limit": "Against 12 measured cases on GaN and SiC, ten of this method's conduction edges were within about 0.8 eV, as often high as low. MgO's was about 3 eV too low, and that of an oxide of Al and Ti 1.5 eV too high. So a change in the barrier for electrons between insulators was no better than predicting none.", "caveats": ["By our own rule, a cell is partly crystallised if its cations' strongest Bragg peak is over half a perfect crystal's. Glassy ones have 0.15 to 0.4 of it, and some lie between.", "The hybrid's gaps of these glasses can miss those of real films by about 2 eV either way. Silica's is 9.9 eV against a measured 8.9 (Afanas'ev and Stesmans, 2000), and MgO's barriers on GaN are 2.3 eV for holes and 0.1 for electrons, against a measured 1.2 and 2.8 (Supardan and colleagues, 2019)."], "percent_of_stacks_with_a_gap": 100.0, "channel_gap_ev": 3.137, "values": {"electron_barrier_ev": -0.422, "hole_barrier_ev": 1.144, "insulator_gap_ev": 3.858, "density_g_cm3": 4.847, "optical_permittivity": 5.199}, "standard_errors_of_sampling": {"electron_barrier_ev": 0.095, "hole_barrier_ev": 0.068, "insulator_gap_ev": 0.084, "density_g_cm3": 0.11, "optical_permittivity": 0.135}, "tests_of_the_structures": {"stacks": {"calculated": 10, "passed": 10}, "cells_of_the_glass": {"calculated": 6, "passed": 6}}, "definitions": "The barrier for holes is the channel's valence edge less the insulator's, and that for electrons is the insulator's conduction edge less the channel's. By our own rule, the glass's valence edge passes over one filled level for every 20 anions, which in oxides usually puts it 0.2 to 0.7 eV under the highest, and with nitrogen can put it further. Its conduction edge passes over up to as many empty levels that are spread over fewer than ten atoms.", "run_times": ["r²SCAN and HSE06 on the channel's crystal in our DFT code (8 atoms): 8 s on 16 vCPUs (Intel Xeon).", "melt and quench of the insulator on the channel with PET-MAD, 10 runs (277 atoms): 812 to 1,460 s each on 16 vCPUs (AMD EPYC, Intel Xeon).", "r²SCAN relaxation of the stack in our DFT code, 10 runs (373 atoms): 227 to 1,441 s each on 16 vCPUs (AMD EPYC, Intel Xeon).", "melt, quench and vibrations of the glass with PET-MAD, on its energy's gradient, 6 runs (109 atoms): 3,675 to 4,419 s each on 4 vCPUs (AMD EPYC).", "r²SCAN relaxation of the glass in our DFT code, 6 runs (109 atoms): 153 to 516 s each on 16 vCPUs (AMD EPYC, Intel Xeon).", "levels of the glass in our DFT code, once with HSE06 and twice with dielectric-dependent PBE0, 6 runs (109 atoms): 297 to 868 s each on 16 vCPUs (AMD EPYC, Intel Xeon)."]}